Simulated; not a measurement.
{"formula": "AgScSeS", "space_group": "R3m", "property": "dielectric response", "method": {"name": "r²SCAN perturbation theory, at 0 K", "program": "dft", "known_error": "In our tests against measurements, in r²SCAN, electronic permittivities over 5, in transition metals' compounds, were typically 16% too high (12 crystals), and static ones under 20 in those compounds were 13% off (10, mostly measured at room temperature)."}, "notes": ["In our tests on crystals that have gaps under 1.5 eV and no Pb or Bi, the electronic permittivity was up to 40% off.", "The indices and the reflectance, at normal incidence, hold well below the gap and above the vibrations, and the polarisability is by Clausius and Mossotti's relation. A single permittivity is a mean over directions, and the single index and the reflectance follow from the mean electronic permittivity. The principal indices are listed lowest first, and the birefringence is their spread.", "Tensors have x along a and y in the plane of a and b, and a Born tensor is that of the atom at its site's listed position, with a row for each direction of the field.", "The listed frequencies are harmonic, at Γ and transverse, with each degenerate set given once. Stability away from Γ wasn't calculated.", "The static permittivity is for a cell that keeps its shape, so it leaves out any part from a piezoelectric strain.", "The remaining notes are on the crystal's structure and ground state.", "r²SCAN puts Cu's and Ag's filled d levels too high, so such a compound's gap is typically 0.6 to 1.1 eV too narrow, and can close."], "caution": "Some of these results are doubtful; see the notes after them.", "values": {"static_permittivity": 16.6, "electronic_permittivity": 8.02, "ionic_permittivity": 8.62, "refractive_index": 2.83, "principal_refractive_indices": [2.821, 2.837, 2.837], "birefringence": 0.017, "reflectance_below_the_gap": 0.229, "electronic_polarisability_Å3_per_formula_unit": 15.0, "static_permittivity_tensor": [[19.9, 0, 0], [0, 19.9, 0], [0, 0, 10.1]], "electronic_permittivity_tensor": [[8.05, 0, 0], [0, 8.05, 0], [0, 0, 7.96]], "born_charges_e": [{"site": "Ag", "mean": 1.13, "tensor": [[1.11, 0, 0], [0, 1.11, 0], [0, 0, 1.17]]}, {"site": "Sc", "mean": 3.85, "tensor": [[4.47, 0, 0], [0, 4.47, 0], [0, 0, 2.6]]}, {"site": "Se", "mean": -2.5, "tensor": [[-2.83, 0, 0], [0, -2.83, 0], [0, 0, -1.82]]}, {"site": "S", "mean": -2.48, "tensor": [[-2.74, 0, 0], [0, -2.74, 0], [0, 0, -1.95]]}], "infrared_active_frequencies_cm-1": [50, 145, 151, 237, 243, 344], "permittivity_that_each_adds": [0.88, 3.03, 0.16, 4.01, 0.15, 0.4], "other_optical_frequencies_cm-1": [], "highest_polar_longitudinal_frequency_cm-1": 370}, "structure": {"cell": {"a": 3.856, "c": 20.85}, "sites": [["Ag", "3a", 0, 0, 0], ["Sc", "3a", 0, 0, 0.1557], ["Se", "3a", 0, 0, 0.4111], ["S", "3a", 0, 0, 0.8835]], "relaxed_in": "r²SCAN", "starting_structure": "a calculated one, made by putting other elements into a structure from the Materials Project or the Crystallography Open Database and relaxing it with the learned potential PET-OMat"}, "ground_state": {"method": "r²SCAN", "program": "dft", "energy_above_hull_meV_per_atom": 16, "magnetic_order": "none"}, "notes_on_the_results": {"notes": ["The k-mesh may be coarse for the vibrations. It wasn't refined further, since a small error in their forces would change the static permittivity by under 4%.", "Of the 8.62 that the ions add to the mean permittivity, 4.01 comes from the vibration at 237 cm⁻¹ (kinetic energy 60% S and 40% Sc), 3.03 from that at 145 cm⁻¹ (60% Se, 25% Sc and 13% S) and 0.88 from that at 50 cm⁻¹ (57% Ag, 19% Sc, 14% S and 10% Se). The polar vibrations' mean frequency, weighted by what each adds and taken over inverse squares, is 123 cm⁻¹.", "The lowest optical vibration's kinetic energy is 57% Ag, 19% Sc, 14% S and 10% Se, and the highest one's 72% S and 27% Sc."]}, "run_times": {"this_property": ["r²SCAN DFPT Γ-point phonons, permittivity and Born charges with their ground state (4 atoms, 196 k-points, further k-points of its own for the field's response): 27 s on 4 vCPUs (AMD EPYC 9R45)."]}}